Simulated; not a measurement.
{"formula": "Li3AlH6", "space_group": "R-3", "property": "electronic permittivity and Born charges", "method": {"name": "HSE06 perturbation theory, with the ions held, on the structure from r²SCAN", "program": "dft", "known_error": "In our tests of HSE06 on 19 crystals without moments, the electronic permittivity was typically 2% from the measured one, and at worst 35% too low."}, "notes": ["The indices and the reflectance, at normal incidence, hold well below the gap and above the vibrations, and the polarisability is by Clausius and Mossotti's relation. A single permittivity is a mean over directions, and the single index and the reflectance follow from the mean electronic permittivity. The principal indices are listed lowest first, and the birefringence is their spread.", "Tensors have x along a and y in the plane of a and b, and a Born tensor is that of the atom at its site's listed position, with a row for each direction of the field. An element's sites are numbered in the structure's order.", "The structure's stability wasn't tested in HSE06.", "The remaining notes are on the crystal's structure and ground state.", "The gap in r²SCAN is typically 20 to 30% too narrow, by our tests."], "values": {"electronic_permittivity": 3.48, "refractive_index": 1.87, "principal_refractive_indices": [1.847, 1.876, 1.876], "birefringence": 0.03, "reflectance_below_the_gap": 0.091, "electronic_polarisability_Å3_per_formula_unit": 9.36, "electronic_permittivity_tensor": [[3.52, 0, 0], [0, 3.52, 0], [0, 0, 3.41]], "born_charges_e": [{"site": "Li", "mean": 1.03, "tensor": [[0.97, 0, -0.02], [0.02, 1.14, -0.01], [-0.1, 0.04, 0.99]]}, {"site": "Al1", "mean": 2.12, "tensor": [[2.04, 0.02, 0], [-0.02, 2.04, 0], [0, 0, 2.28]]}, {"site": "Al2", "mean": 2.1, "tensor": [[2.26, 0.03, 0], [-0.03, 2.26, 0], [0, 0, 1.77]]}, {"site": "H1", "mean": -0.86, "tensor": [[-0.81, 0.1, -0.12], [0.08, -0.96, 0.21], [-0.07, 0.2, -0.82]]}, {"site": "H2", "mean": -0.87, "tensor": [[-0.75, 0.08, -0.07], [0.1, -1.02, 0.17], [-0.04, 0.19, -0.85]]}]}, "structure": {"cell": {"a": 7.984, "c": 9.411}, "sites": [["Li", "18f", 0.0431, 0.2685, 0.2078], ["Al", "3a", 0, 0, 0], ["Al", "3b", 0, 0, 0.5], ["H", "18f", 0.0227, 0.1828, 0.8883], ["H", "18f", 0.027, 0.195, 0.4003]], "relaxed_in": "r²SCAN", "starting_structure": "a measured one, of the deuterated compound, from the Crystallography Open Database"}, "ground_state": {"method": "r²SCAN", "program": "dft", "energy_above_hull_meV_per_atom": 0, "magnetic_order": "none"}, "run_times": {"this_property": ["HSE06 single point (20 atoms, 3×3×3 k-mesh): 10 s on 16 vCPUs (Intel Xeon).", "HSE06 DFPT permittivity and Born charges with their ground state (20 atoms, 3×3×3 k-mesh, further k-points of its own for the field's response): 23 s on 16 vCPUs (Intel Xeon).", "Together these used 8.8 vCPU-minutes."]}}